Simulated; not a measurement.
{"formula": "La2S3", "space_group": "Pnma", "property": "point defect", "of": {"defect": "Hf on La's site", "site": ["La", "4c", 0.2645, 0.25, 0.9558]}, "method": {"name": "HSE06 supercell at one k-point, with the atoms held where r²SCAN+rVV10 left them after a search in PBEsol, and corrected for its size", "program": "VASP 6.6.1, with our DFT code for the band gap and the permittivities, and pydefect 0.10.1 for the correction"}, "notes": ["Charges from +1 to −1 were calculated, in a supercell of 80 atoms whose images lie 11.2 Å apart. There, at one mean-value k-point, away from Γ, VASP relaxed twelve defect structures with PBEsol, and then, with r²SCAN+rVV10, the best at each charge that the defect held. A relaxation stops, often at its first step in the second functional, once it is predicted to gain under 4 meV more in the first or 8 meV in the second, and that gain is counted. One that runs out of steps may have up to 50 meV left. The size correction (after Kumagai and Oba) uses a static permittivity of 18 to 20 by axis. Of two sites it is on the one that is lowest at a charge of +1, by 0.96 eV in PBEsol. Its other charges were started only there, and on another site its levels may differ.", "Only the nearest neighbours are listed, so longer bonds may be left out.", "A shallow level's depth isn't the hybrid's own, since the model takes its mass and permittivity from the study in r²SCAN.", "The remaining notes are on the crystal's structure and ground state.", "The gap in r²SCAN+rVV10 is typically 20 to 30% too narrow, by our tests."], "caution": "Some of these results are doubtful; see the notes after them.", "structure": {"cell": {"a": 7.587, "b": 4.15, "c": 15.844}, "sites": [["La", "4c", 0.145, 0.25, 0.2045], ["La", "4c", 0.2645, 0.25, 0.9558], ["S", "4c", 0.0103, 0.25, 0.3903], ["S", "4c", 0.1462, 0.25, 0.7802], ["S", "4c", 0.3714, 0.25, 0.567]], "relaxed_in": "r²SCAN+rVV10", "starting_structure": "a measured one from the Crystallography Open Database"}, "values": {"host_band_gap_eV": 1.73, "stable_charges": [1, 0], "transition_levels": [{"charges": "+1/0", "above_valence_band_eV": 1.71, "below_conduction_band_eV": 0.02, "kind": "shallow donor"}]}, "ground_state": {"method": "r²SCAN+rVV10", "program": "our DFT code", "energy_above_hull_meV_per_atom": 0, "magnetic_order": "none"}, "notes_on_the_results": {"notes": ["VASP then ran HSE06 on two of the defect's structures and on the perfect cell, with the atoms held. Those are the states that were stable in r²SCAN or might become so, with any other spin that lay lowest in PBEsol but that neither of the two could hold, and the hybrid hasn't tested any other charge. The valence-band top is the perfect cell's highest level, moved by r²SCAN's step from its k-point to the true top, and the gap of 1.7 eV is HSE06's by our DFT code.", "As the Fermi level rises through the gap, the defect's charge goes from +1 to 0. (+1/0) is shallow: no deeper state of its electron was found, and a hydrogen-like model with a calculated band mass of 0.49 free-electron masses binds it by roughly 0.019 eV. No negative state was found to be stable in the gap.", "Counting from the valence-band top, the study from r²SCAN+rVV10's energies, in the same gap, has (+1/0) shallow, about 0.019 eV from the conduction-band bottom by a hydrogen-like model.", "At a charge of +1, it has 7 S at 2.57 to 3.22 Å, where La had 7 S at 2.88 to 3.07 Å.", "In HSE06 some of the charge is in a band at a charge of 0, so that state is left out.", "Where Hf has a partly filled d or f shell, its levels are less sure, since its structures and spins come from semilocal functionals, and a hybrid too can misplace such a shell. Much of the conduction-band bottom lies on La, whose 4f levels r²SCAN+rVV10 misplaces, so the defect's levels are less sure than usual. At a charge of −1 the extra electrons spread widely from each of the search's usual starting structures that settled in PBEsol, whose conduction band lies too low. So four distorted starting structures were relaxed again at a k-point where that band lies 0.50 eV higher. None gave a settled structure with those electrons localised in the gap. A DX centre isn't ruled out.", "These further numbers aren't settled. A state at a charge of 0 isn't counted, since some of the charge is in a band. If it is counted, then by HSE06's own states, at +1 and 0, (+1/0) lies 0.30 eV inside the conduction band. The energy of so spread an electron depends on the cell. At its one k-point, the perfect crystal's lowest empty level lies 0.45 eV above the conduction-band bottom, and the electron gains up to 0.07 eV by exchange with itself.", "The remaining notes are on the crystal's structure and ground state.", "Learned potentials relaxed some other structures of this formula and put them higher, and DFT didn't calculate them, so one may still be lower."], "on_the_method": {"known_error": "Twenty donors' levels were 0.13 eV from measured ones on average, but the eight deeper than 0.1 eV were 0.3 off and the worst 1.2."}}, "run_times": {"this_property": ["Our DFT code, r²SCAN single point, 2 runs (20 atoms): 29 s (24 k-points) and 52 s (80 k-points) on 4 vCPUs (AMD EPYC).", "Our DFT code, r²SCAN single point with band energies (20 atoms, 24 k-points, bands at 44 k-points): 15 s on 16 vCPUs (AMD EPYC).", "Our DFT code, r²SCAN single point with band energies (20 atoms, 24 k-points, bands at 4 k-points): 21 s on 4 vCPUs (AMD EPYC).", "Our DFT code, HSE06 single point with band energies (20 atoms, 30 k-points, bands at 1 k-point): 2.1 min on 32 vCPUs (AMD EPYC).", "Our DFT code, r²SCAN single point with band energies (20 atoms, 40 k-points, bands at 4 k-points): 22 s on 4 vCPUs (AMD EPYC).", "Our DFT code, r²SCAN DFPT Γ-point phonons, permittivity and Born charges with their ground state (20 atoms, 40 k-points, further k-points of its own for the field's response): 1.7 min on 16 vCPUs (AMD EPYC).", "pydefect, finite-size charge corrections, 11 runs: 2 to 3 s each on 4 vCPUs, summing to 23 s.", "Its runs, timed or not, include those on the perfect crystal, and the semilocal search for the defect's structures."]}}